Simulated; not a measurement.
{"fragment": "F", "formula": "F", "covered_by": "Si*, 24 in the cell, or 17.7 a nm²", "face": "Mo₃Si(110)", "about": "Part of a network of reactions for the thermal atomic layer deposition of Mo3Si on itself. The slab was cut from the crystal at rev-vdW-DF2's lattice (a = 4.891 Å), and is 6.7 Å thick, with its lowest 44% of atoms held and Si outermost. In rev-vdW-DF2 it had the lowest surface energy of 15 endings of 5 low-index faces that aren't polar, each in its smallest cell, at chemical potentials midway between those of the film's equilibria with its two neighbouring solids. In rev-vdW-DF2's tests of this slab with Cl, CO and an adatom, a finer k-mesh than the energies' moved an energy of adsorption by up to 0.008 eV (0.5%), a wider cell (where the site was the same) by 0.005 eV (0.3%), and more held layers by 0.05 eV (3.1%), where the percentages are of those energies' mean size.", "method": "Plane-wave PAW DFT in our DFT code. rev-vdW-DF2 made the structures and vibrations, from starts that learned potentials proposed, and r²SCAN+rVV10, optB88-vdW and RPBE are single points on those structures. optB88-vdW is close kin to rev-vdW-DF2, so their agreement shows little. RPBE has no dispersion, so it binds large fragments too weakly, to the slab and to each other. A star marks what is adsorbed. Energies are electronic, with no zero-point energy unless they say so. PET-MAD ran with D3 dispersion. The slab is Mo48Si24, with its lowest 32 atoms held, in a cell of 1.35 nm² by 25 Å, with a dipole correction. Its k-mesh is 2×2 shifted for structures and 3×3 shifted for energies, which are extrapolated from a Gaussian smearing of 0.2 eV. Each energy had a search for lower electronic states. rev-vdW-DF2's also tested for a magnet, and the other methods have spin only where it found one. In a bond or a structure the slab's atoms are marked (s) and the layer's (l), and z is from the slab's highest atom under the layer alone. Atoms count as bonded within 1.22 times the sum of their covalent radii plus 0.1 Å, and hollows of different stacking aren't told apart. Wavenumbers are with the slab held still, so by the reduced mass the stretch of a bond to one of its atoms is too low, by up to about half where that atom is much the lighter. The layer is held still too, so the stretch of a heavy atom's bond to one of its light atoms can be several times too low. The layer serves as the surface. Its atoms stay near their places in the lowest arrangement found in which all touch the slab, and none of the slab's moves by over about 1.8 Å. Each energy is taken against that layer alone. Whatever the equation names is added to the whole layer. Whether such a layer would form, or last at a process's temperature, isn't tested here.", "the_layer_alone_in_rev-vdW-DF2": {"copies_by_their_bonds": {"Si to 1 Si": 7, "Si to 3 Mo and 2 Si": 5, "Si to 2 Mo and 2 Si": 4, "Si to 1 Mo": 3, "Si to 2 Mo and 1 Si": 2, "Si to 3 Mo and 1 Si": 2, "Si to 3 Mo and 3 Si": 1}, "contacts_of_bonding_length_between_copies": {"Si–Si": 40}}, "known_errors": ["Against 9 binding energies of H, O and small molecules on Ru, Rh and Ir, derived from measurements, the mean absolute error was 0.33 eV (29% of the mean size) in rev-vdW-DF2, 0.49 (43%) in r²SCAN+rVV10, 0.33 (29%) in optB88-vdW and 0.29 (25%) in RPBE. In rev-vdW-DF2, all of them were too strong. RPBE's error is mostly that of NH₃ and two alkanes, which it binds too weakly or not at all. In rev-vdW-DF2, 7 differences between them of over 0.2 eV (0.61 on average) were 25% off, and 100% had the right sign. So rev-vdW-DF2 missed our pass mark (0.2 eV and 25%, with differences under 50% off and 85% right in sign). Trends between faces are barely tested. No measured case had a halogen, a precursor or a large ligand, or was on Mo or a compound.", "That check is of clean faces. Among spectators only two values were checked, water's binding among O on Ru and CO's barrier to burning among O on Rh (with 0.44 of a layer, against the measured 0.5), and the mean absolute error was 0.18 eV (20% of the mean size) in rev-vdW-DF2, 0.33 (37%) in r²SCAN+rVV10, 0.18 (21%) in optB88-vdW and 0.27 (30%) in RPBE. These are too few for a pass.", "A lower arrangement may exist. A fragment that is no step's reactant has seldom had such a start.", "Of 161 random states and tops on covered faces, a search twice as long from another seed found one lower by over 0.1 eV for 29 (18%), by 1.12 eV at most, and only a higher one for 25. It found one for 1 of the 2 that had none.", "In 14 random cases with no spin in the narrower cells, VASP's r²SCAN+rVV10 gave the saddles' heights over their two ends within 0.008 eV of this program's on average (1.0% of their mean size), and 0.04 eV at worst."], "search": "The learned potential PET-MAD relaxed 32 starts. Another learned potential relaxed the lowest again, with more starts. DFT relaxed 3 of the proposed structures.", "reaction": "F(g) → F*", "its_energy_eV": {"covered": {"rev-vdW-DF2": -5.43, "r²SCAN+rVV10": -5.33, "optB88-vdW": -5.36, "RPBE": -5.04, "range": "0.39 eV, 7% of their mean size (0.10 eV without RPBE)", "signs": "agree"}, "clean": {"rev-vdW-DF2": -5.09, "r²SCAN+rVV10": -4.92, "optB88-vdW": -5.08, "RPBE": -4.7}}, "rise_from_the_clean_face_eV": {"rev-vdW-DF2": -0.33, "r²SCAN+rVV10": -0.42, "optB88-vdW": -0.28, "RPBE": -0.35, "range": "0.14 eV, 41% of their mean size (0.14 eV without RPBE)", "signs": "agree"}, "in_rev-vdW-DF2": {"bonded": "F to 1 Si", "bonded_on_the_clean_face": "F to 1 Si", "bonds_to_the_slab_Å": {"F1–Si(l)": [1.63]}, "bader_charge_e": -0.87, "work_function_eV": {"the_layer_alone": 4.65, "with_it": 4.94}, "structure_Å": "F1 0.00 0.00 4.23; Si(l) 0.23 0.37 2.66"}, "run_times": ["a search for a fragment's layers with the learned potential PET-MAD (104 atoms): 2,033 s on 16 vCPUs (AMD EPYC).", "anneals by molecular dynamics, and relaxations with a learned potential, and not DFT (96 atoms): 96 s on one shared H100.", "relaxations with a learned potential, and not DFT, 2 runs (96 to 97 atoms): 3 to 7 s each on one shared H100.", "rev-vdW-DF2 relaxation of a slab in our DFT code, 8 runs (96 to 97 atoms): 95 to 305 s each on 16 vCPUs (AMD EPYC, Intel Xeon).", "rev-vdW-DF2 single point on a slab in our DFT code, with a search for lower electronic states, 4 runs (96 to 97 atoms): 51 to 782 s each on 16 vCPUs (AMD EPYC, Intel Xeon).", "a search for a fragment's poses with the learned potential PET-MAD (97 atoms): 71 s on 16 vCPUs (AMD EPYC).", "r²SCAN+rVV10 single point on a slab in our DFT code, with a search for lower electronic states, 2 runs (96 to 97 atoms): 280 to 484 s each on 16 vCPUs (AMD EPYC, Intel Xeon).", "optB88-vdW single point on a slab in our DFT code, with a search for lower electronic states, 2 runs (96 to 97 atoms): 47 to 88 s each on 16 vCPUs (AMD EPYC).", "RPBE single point on a slab in our DFT code, with a search for lower electronic states, 2 runs (96 to 97 atoms): 49 to 63 s each on 16 vCPUs (AMD EPYC, Intel Xeon).", "rev-vdW-DF2 force constants of an adsorbate by finite differences in our DFT code (97 atoms): 133 s on 16 vCPUs (AMD EPYC)."]}